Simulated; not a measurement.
{"formula": "Bi6SnTe10", "space_group": "R-3m", "property": "orbital make-up of the electronic states", "method": {"name": "r²SCAN+rVV10, with Löwdin's projections of the states", "program": "our DFT code", "known_error": "In our tests on 61 crystals, our DFT code and VASP agreed within 0.05 eV on a centre and 1 point on a share nine times in ten, but another choice of orbitals often changes a share by 10 to 60% of itself, and typically moves a centre by 0.1 eV, or by 0.3 for an early metal's d and 0.7 for a metal's p."}, "notes": ["Our DFT code projects the states on free atoms' orbitals, made orthogonal by Löwdin's method, and our own script averages over energy, so counts and shares are approximate.", "A shell's centre is the mean energy of the middle 80% of its filled states, over all its element's atoms, and its marks are the means around their 10% and 90% points. Its count includes its share of the bonds, so a formally empty shell has one too.", "Energies are from the valence-band top, and states are counted down to −17 eV. A shell may have gaps between its marks, so its centre is a mean and needn't be a level. Weight in a distant band can pull a mark far out, and the centre too.", "The shares of the highest filled and the lowest empty state are means over any states that are degenerate with them. Those within 0.3 eV can differ, since a flatter band nearby can outweigh that state.", "The rest of the states lies in shells that aren't named, such as most elements' outer s, or in no orbital, as between the atoms.", "These states are calculated without spin–orbit coupling, which would split Bi 6p, Sn 5p and Te 5p, and could mix or swap the make-up of the band edges.", "The remaining notes are on the crystal's structure and ground state.", "The ground state's band edges weren't searched for again with spin–orbit coupling, so its gap with that may be too wide. The ground state's two gaps alone don't show whether spin–orbit coupling has inverted the bands.", "Without spin–orbit coupling, the gap in r²SCAN+rVV10 of a compound of Pb, Bi or Po can be far wider than the real one, as it is in PbTe and Bi₂Te₃.", "With spin–orbit coupling a gap in r²SCAN+rVV10 is usually too narrow, unless the bands are inverted, so it needn't be nearer the real one than the gap without."], "structure": {"cell": {"a": 4.403, "c": 105.11}, "sites": [["Bi", "6c", 0, 0, 0.2356], ["Bi", "6c", 0, 0, 0.2961], ["Bi", "6c", 0, 0, 0.4698], ["Sn", "3a", 0, 0, 0], ["Te", "6c", 0, 0, 0.0534], ["Te", "6c", 0, 0, 0.1171], ["Te", "6c", 0, 0, 0.1806], ["Te", "6c", 0, 0, 0.351], ["Te", "6c", 0, 0, 0.4148]], "relaxed_in": "r²SCAN+rVV10", "starting_structure": "a guess, made by putting other elements into another crystal's structure, and relaxing or resizing it with learned potentials"}, "values": {"filled_shells": {"Bi 6s": {"electrons_per_atom": 2.0, "centre_eV": -10.94, "lower_mark_eV": -12.9, "upper_mark_eV": -4.9}, "Bi 6p": {"electrons_per_atom": 2.6, "centre_eV": null, "lower_mark_eV": null, "upper_mark_eV": -1.8}, "Sn 5s": {"electrons_per_atom": 1.9, "centre_eV": -5.94, "lower_mark_eV": -9.2, "upper_mark_eV": -0.5}, "Sn 5p": {"electrons_per_atom": 1.9, "centre_eV": null, "lower_mark_eV": null, "upper_mark_eV": -1.6}, "Te 5s": {"electrons_per_atom": 1.9, "centre_eV": -10.87, "lower_mark_eV": -12.6, "upper_mark_eV": -7.6}, "Te 5p": {"electrons_per_atom": 4.3, "centre_eV": -2.38, "lower_mark_eV": -5.1, "upper_mark_eV": -0.7}}, "shares_within_0.3_eV_of_the_valence_band_top_percent": {"Te 5p": 74, "Sn 5s": 12, "Bi 6p": 6, "Bi 6s": 4, "Te 5s": 2, "Sn 5p": 1, "the rest": 2}, "shares_within_0.3_eV_of_the_conduction_band_bottom_percent": {"Bi 6p": 63, "Te 5p": 16, "Te 5s": 11, "Sn 5p": 5, "Bi 6s": 1, "the rest": 4}, "shares_of_the_highest_filled_state_percent": {"Te 5p": 79, "Bi 6s": 10, "Sn 5s": 4, "Bi 6p": 2, "Te 5s": 2, "the rest": 3}, "shares_of_the_lowest_empty_state_percent": {"Bi 6p": 65, "Te 5s": 20, "Te 5p": 7, "Sn 5p": 3, "Bi 6s": 1, "the rest": 4}}, "ground_state": {"method": "r²SCAN+rVV10", "program": "our DFT code", "energy_above_hull_meV_per_atom": 0, "magnetic_order": "none"}, "notes_on_the_results": {"notes": ["Part of Bi 6p lies far down, among the s bands, which pull its lower mark down to −9.0 eV, and can pull its centre too, which comes out at −3.64 eV, so neither is given as a value.", "Part of Sn 5p lies far down, among the s bands, which pull its lower mark down to −10.8 eV, and can pull its centre too, which comes out at −3.75 eV, so neither is given as a value."]}, "run_times": {"this_property": ["Our DFT code, r²SCAN+rVV10 single point with density of states (17 atoms, 8×8×8 k-mesh, 15×15×15 k-mesh for the density of states): 4.6 min on 16 vCPUs (AMD EPYC)."]}}